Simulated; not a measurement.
{"series": "CH3C(CH)O* → CH2C(CH)O* + H*, on the clean faces of conductors", "what_changes": "the face", "about": "These values are gathered from the members' own records, and the series may have further members that aren't given here. A pair of members is compared in the methods that have both. The methods disagree on it if two put it in opposite orders, each by more than any stated margin, and it's otherwise too close to tell if one is within that margin. Signs are counted likewise. A percentage is null where the mean size is within the margin. Agreement between methods doesn't show that they're right.", "quantities": [{"quantity": "the reaction's energy, in eV", "methods_and_checks": ["Plane-wave PAW DFT. rev-vdW-DF2 made the structures and vibrations, from starts that learned potentials proposed, and r²SCAN+rVV10, optB88-vdW and RPBE are single points on those structures. optB88-vdW is close kin to rev-vdW-DF2, so their agreement shows little, and RPBE has no dispersion, so it binds large fragments too weakly. A star marks what is adsorbed. Each fragment is alone in its cell on a clean face, where a film that grows is crowded and rough. Energies are electronic, with no zero-point energy unless they say so. Against 9 binding energies of H, O and small molecules on Ru, Rh and Ir, derived from measurements, the mean absolute error was 0.33 eV (29% of the mean size) in rev-vdW-DF2, 0.49 (43%) in r²SCAN+rVV10, 0.33 (29%) in optB88-vdW and 0.29 (25%) in RPBE. In rev-vdW-DF2, all of them were too strong. RPBE's error is mostly that of NH₃ and two alkanes, which it binds too weakly or not at all. In rev-vdW-DF2, 7 differences between them of over 0.2 eV (0.61 on average) were 25% off, and 100% had the right sign. So rev-vdW-DF2 missed our pass mark (0.2 eV and 25%, with differences under 50% off and 85% right in sign). Trends between faces are barely tested. No measured case had a halogen, a precursor or a large ligand, or was on Mo or a compound."], "members": [{"member": "NiSi₂(111)", "rev-vdW-DF2": 0.55, "r²SCAN+rVV10": 0.43, "optB88-vdW": 0.64, "RPBE": 0.91}, {"member": "RuAl(110)", "rev-vdW-DF2": -0.03, "r²SCAN+rVV10": -0.11, "optB88-vdW": 0.03, "RPBE": 0.09}, {"member": "η₂-CuAl(001)", "rev-vdW-DF2": 0.34, "r²SCAN+rVV10": 0.31, "optB88-vdW": 0.3, "RPBE": 0.63}], "agreement": {"margin": 0.05, "all methods but RPBE": {"on_each_member's_sign": {"agree": 2, "disagree": 0, "too_close_to_tell": 1}, "on_each_pair's_order": {"agree": 3, "disagree": 0}}, "all methods": {"on_each_member's_sign": {"agree": 2, "disagree": 1}, "on_each_pair's_order": {"agree": 3, "disagree": 0}}, "r²SCAN+rVV10 against rev-vdW-DF2": {"on_each_member's_sign": {"agree": 2, "disagree": 0, "too_close_to_tell": 1}, "on_each_pair's_order": {"agree": 3, "disagree": 0}, "mean_difference": -0.0767, "mean_absolute_difference_as_percent_of_the_mean_size": 25.0, "mean_absolute_difference_in_changes_between_members_as_percent_of_their_mean_size": 15.5}, "optB88-vdW against rev-vdW-DF2": {"on_each_member's_sign": {"agree": 2, "disagree": 0, "too_close_to_tell": 1}, "on_each_pair's_order": {"agree": 3, "disagree": 0}, "mean_difference": 0.0367, "mean_absolute_difference_as_percent_of_the_mean_size": 20.7, "mean_absolute_difference_in_changes_between_members_as_percent_of_their_mean_size": 22.4}, "RPBE against rev-vdW-DF2": {"on_each_member's_sign": {"agree": 2, "disagree": 0, "too_close_to_tell": 1}, "on_each_pair's_order": {"agree": 3, "disagree": 0}, "mean_difference": 0.257, "mean_absolute_difference_as_percent_of_the_mean_size": 83.7, "mean_absolute_difference_in_changes_between_members_as_percent_of_their_mean_size": 41.4}}}, {"quantity": "the barrier, as the rise from the reactants to the highest of them, the top and the products, in eV", "methods_and_checks": ["Plane-wave PAW DFT. rev-vdW-DF2 made the structures and vibrations, from starts that learned potentials proposed, and r²SCAN+rVV10, optB88-vdW and RPBE are single points on those structures. optB88-vdW is close kin to rev-vdW-DF2, so their agreement shows little, and RPBE has no dispersion, so it binds large fragments too weakly. A star marks what is adsorbed. Each fragment is alone in its cell on a clean face, where a film that grows is crowded and rough. Energies are electronic, with no zero-point energy unless they say so. Against 15 barriers of small molecules on Ru, Rh, Ir and NiAl, derived from measurements (three are those of functionals that match molecular beams, one of them RPBE), the mean absolute error was 0.41 eV (46% of the mean size) in rev-vdW-DF2, 0.50 (55%) in r²SCAN+rVV10, 0.35 (39%) in optB88-vdW and 0.16 (18%) in RPBE. On average rev-vdW-DF2 put the 7 from the gas 0.56 eV (77%) too low, the 5 splittings on the surface 0.29 eV (31%) too low and the 3 recombinations 0.28 eV (22%) too high. In rev-vdW-DF2, 29 differences between them of over 0.2 eV (0.87 on average) were 58% off, and 86% had the right sign. So rev-vdW-DF2 missed our pass mark (0.2 eV and 25%, with differences under 50% off and 85% right in sign). RPBE met it. Trends between faces are barely tested. No measured case had a halogen, a precursor or a large ligand, or was on Mo or a silicide."], "members": [{"member": "NiSi₂(111)", "rev-vdW-DF2": 1.05, "r²SCAN+rVV10": 1.05, "optB88-vdW": 1.13, "RPBE": 1.32}, {"member": "RuAl(110)", "rev-vdW-DF2": 0.67, "r²SCAN+rVV10": 0.65, "optB88-vdW": 0.75, "RPBE": 0.77}, {"member": "η₂-CuAl(001)", "rev-vdW-DF2": 1.35, "r²SCAN+rVV10": 1.47, "optB88-vdW": 1.36, "RPBE": 1.59}], "agreement": {"margin": 0.05, "all methods but RPBE": {"on_each_member's_sign": {"agree": 3, "disagree": 0}, "on_each_pair's_order": {"agree": 3, "disagree": 0}}, "all methods": {"on_each_member's_sign": {"agree": 3, "disagree": 0}, "on_each_pair's_order": {"agree": 3, "disagree": 0}}, "r²SCAN+rVV10 against rev-vdW-DF2": {"on_each_member's_sign": {"agree": 3, "disagree": 0}, "on_each_pair's_order": {"agree": 3, "disagree": 0}, "mean_difference": 0.0333, "mean_absolute_difference_as_percent_of_the_mean_size": 4.6, "mean_absolute_difference_in_changes_between_members_as_percent_of_their_mean_size": 20.6}, "optB88-vdW against rev-vdW-DF2": {"on_each_member's_sign": {"agree": 3, "disagree": 0}, "on_each_pair's_order": {"agree": 3, "disagree": 0}, "mean_difference": 0.0567, "mean_absolute_difference_as_percent_of_the_mean_size": 5.5, "mean_absolute_difference_in_changes_between_members_as_percent_of_their_mean_size": 10.3}, "RPBE against rev-vdW-DF2": {"on_each_member's_sign": {"agree": 3, "disagree": 0}, "on_each_pair's_order": {"agree": 3, "disagree": 0}, "mean_difference": 0.203, "mean_absolute_difference_as_percent_of_the_mean_size": 19.9, "mean_absolute_difference_in_changes_between_members_as_percent_of_their_mean_size": 25.0}}}]}